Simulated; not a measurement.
{"formula": "Ca3Fe2N4", "space_group": "Imm2", "property": "infrared spectrum", "method": {"name": "r²SCAN, from the harmonic vibrations at Γ and the Born charges, with those charges from Berry phases, and with the electronic permittivity in HSE06", "program": "dft", "known_error": "In our tests of r²SCAN on 200 measured infrared and Raman lines of 41 crystals, half of the frequencies were within 1.6% and nine in ten within 7%, soft ones worst, but no intensity was compared with a measurement; none of those tests was on a magnet."}, "notes": ["In our tests HSE06's electronic permittivity was 5% below the measured one in MnO, and 7 to 25% below PBEsol+U's in four oxides.", "By symmetry, the optical modes are 3A2, seen in Raman spectra alone; and 8A1 + 5B1 + 8B2, seen in both Raman and infrared spectra.", "Only a few kinds of bond are examined in naming a mode's motion, so it may also stretch others.", "The magnetic order has less symmetry than the atoms, and the modes are averaged over its domains, so any splitting that it causes is left out.", "The lines are at their harmonic, transverse frequencies. Stability away from Γ wasn't calculated. Intensities are areas, averaged over directions and for a mole of the formula as it's written. A relative one has the largest as 100, and is null where symmetry forbids the line. Brackets give the direction of the field that is absorbed. Only the main shares of the kinetic energy are given.", "The remaining notes are on the crystal's structure and ground state.", "r²SCAN can choose the wrong magnetic order, or give one to a crystal that really has none."], "caution": "The crystal's structure or ground state is in some doubt; see the notes after the results.", "structure": {"cell": {"a": 4.822, "b": 10.27, "c": 5.906}, "sites": [["Ca", "2a", 0, 0, 0], ["Ca", "4d", 0, 0.3124, 0.2837], ["Fe", "4d", 0, 0.3846, 0.806], ["N", "2b", 0, 0.5, 0.0287], ["N", "2b", 0, 0.5, 0.5681], ["N", "4d", 0, 0.2211, 0.87]], "relaxed_in": "r²SCAN", "starting_structure": "a calculated one from the Materials Project"}, "values": {"infrared_active_lines": 21, "strongest_line_cm-1": 791, "its_intensity_km_per_mol": 2716, "total_intensity_km_per_mol": 6694, "highest_polar_longitudinal_frequency_cm-1": 870, "lines": [{"frequency_cm-1": 99, "symmetry": "A1 (∥ c)", "relative_intensity": 2, "raman_active": true, "kinetic_energy": "Ca 89%"}, {"frequency_cm-1": 108, "symmetry": "B1 (∥ a)", "relative_intensity": 4, "raman_active": true, "kinetic_energy": "N 67%, Ca 22%"}, {"frequency_cm-1": 135, "symmetry": "A2", "relative_intensity": null, "raman_active": true, "kinetic_energy": "Fe 65%, Ca 26%", "motion": "turns Fe₂N₄ groups"}, {"frequency_cm-1": 172, "symmetry": "B2 (∥ b)", "relative_intensity": 4, "raman_active": true, "kinetic_energy": "Ca 79%"}, {"frequency_cm-1": 200, "symmetry": "A1 (∥ c)", "relative_intensity": 9, "raman_active": true, "kinetic_energy": "Ca 77%, N 22%"}, {"frequency_cm-1": 203, "symmetry": "B2 (∥ b)", "relative_intensity": 0, "raman_active": true, "kinetic_energy": "Fe 50%, N 41%", "motion": "turns Fe₂N₄ groups"}, {"frequency_cm-1": 209, "symmetry": "B1 (∥ a)", "relative_intensity": 2, "raman_active": true, "kinetic_energy": "Ca 59%, Fe 24%, N 17%"}, {"frequency_cm-1": 211, "symmetry": "B2 (∥ b)", "relative_intensity": 9, "raman_active": true, "kinetic_energy": "Ca 75%, Fe 17%"}, {"frequency_cm-1": 219, "symmetry": "A2", "relative_intensity": null, "raman_active": true, "kinetic_energy": "Ca 65%, Fe 33%"}, {"frequency_cm-1": 242, "symmetry": "A1 (∥ c)", "relative_intensity": 22, "raman_active": true, "kinetic_energy": "N 51%, Ca 47%"}, {"frequency_cm-1": 246, "symmetry": "A1 (∥ c)", "relative_intensity": 6, "raman_active": true, "kinetic_energy": "Ca 42%, Fe 29%, N 29%"}, {"frequency_cm-1": 262, "symmetry": "B1 (∥ a)", "relative_intensity": 9, "raman_active": true, "kinetic_energy": "Ca 45%, N 35%, Fe 20%"}, {"frequency_cm-1": 266, "symmetry": "B2 (∥ b)", "relative_intensity": 12, "raman_active": true, "kinetic_energy": "Ca 78%"}, {"frequency_cm-1": 332, "symmetry": "B2 (∥ b)", "relative_intensity": 1, "raman_active": true, "kinetic_energy": "N 69%, Ca 16%", "motion": "bends Fe₂N₄ groups"}, {"frequency_cm-1": 332, "symmetry": "B1 (∥ a)", "relative_intensity": 12, "raman_active": true, "kinetic_energy": "N 78%, Ca 20%", "motion": "bends Fe₂N₄ groups"}, {"frequency_cm-1": 334, "symmetry": "A2", "relative_intensity": null, "raman_active": true, "kinetic_energy": "N 87%"}, {"frequency_cm-1": 345, "symmetry": "A1 (∥ c)", "relative_intensity": 0, "raman_active": true, "kinetic_energy": "Fe 74%, N 24%", "motion": "bends Fe₂N₄ groups"}, {"frequency_cm-1": 400, "symmetry": "B1 (∥ a)", "relative_intensity": 7, "raman_active": true, "kinetic_energy": "N 83%", "motion": "bends Fe₂N₄ groups"}, {"frequency_cm-1": 520, "symmetry": "B2 (∥ b)", "relative_intensity": 5, "raman_active": true, "kinetic_energy": "N 78%, Fe 22%", "motion": "stretches Fe–N"}, {"frequency_cm-1": 614, "symmetry": "B2 (∥ b)", "relative_intensity": 4, "raman_active": true, "kinetic_energy": "N 80%, Fe 20%", "motion": "stretches Fe–N antisymmetrically"}, {"frequency_cm-1": 722, "symmetry": "A1 (∥ c)", "relative_intensity": 21, "raman_active": true, "kinetic_energy": "N 83%, Fe 17%", "motion": "stretches Fe–N"}, {"frequency_cm-1": 771, "symmetry": "A1 (∥ c)", "relative_intensity": 11, "raman_active": true, "kinetic_energy": "N 86%", "motion": "stretches Fe–N"}, {"frequency_cm-1": 791, "symmetry": "B2 (∥ b)", "relative_intensity": 100, "raman_active": true, "kinetic_energy": "N 83%, Fe 17%", "motion": "stretches Fe–N"}, {"frequency_cm-1": 815, "symmetry": "A1 (∥ c)", "relative_intensity": 5, "raman_active": true, "kinetic_energy": "N 82%, Fe 18%", "motion": "stretches Fe–N"}]}, "ground_state": {"method": "r²SCAN", "program": "dft", "energy_above_hull_meV_per_atom": 88, "magnetic_order": "antiferromagnetic"}, "notes_on_the_results": {"notes": ["The Born charges, as means over directions and each element's atoms, are 2.54 for Ca, 0.39 for Fe and −2.10 for N. A line's dipole needn't follow from the mean Born charges, since their principal values run from 1.97 to 3.53 for Ca, from −1.50 to 2.17 for Fe and from −4.57 to −0.38 for N.", "The remaining notes are on the crystal's structure and ground state.", "Without a U, the gap in r²SCAN of a compound with moments on an open d shell can be several times too narrow."]}, "run_times": {"this_property": ["r²SCAN finite-difference Γ-point phonons with their ground state (18 atoms, 84 k-points, spin-polarised): 12 min on 16 vCPUs (Intel Xeon).", "r²SCAN single point with Berry-phase polarisation, 31 runs (18 atoms, 180 k-points, spin-polarised): 30 s to 1.9 min each on 16 vCPUs, summing to 36 min.", "HSE06 single point (18 atoms, 30 k-points, spin-polarised): 71 s on 16 vCPUs (Intel Xeon).", "HSE06 DFPT permittivity and Born charges with their ground state (18 atoms, 30 k-points, further k-points of its own for the field's response, spin-polarised): 8.0 min on 32 vCPUs (Intel Xeon).", "Together these used 17 vCPU-hours."]}}